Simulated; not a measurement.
{"formula": "Ag5Al4", "space_group": "C2/m", "property": "orbital make-up of the electronic states", "method": {"name": "r²SCAN, with Löwdin's projections of the states", "program": "our DFT code", "known_error": "In our tests on 61 crystals, our DFT code and VASP agreed within 0.05 eV on a centre and 1 point on a share nine times in ten, but another choice of orbitals often changes a share by 10 to 60% of itself, and typically moves a centre by 0.1 eV, or by 0.3 for an early metal's d and 0.7 for a metal's p."}, "notes": ["Our DFT code projects the states on free atoms' orbitals, made orthogonal by Löwdin's method, and our own script averages over energy, so counts and shares are approximate.", "A shell's centre is the mean energy of the middle 80% of its filled states, over all its element's atoms, and its marks are the means around their 10% and 90% points. Its count includes its share of the bonds, so a formally empty shell has one too.", "Energies are from the Fermi level, and states are counted down to −12 eV, or −17 for Al 3p. A shell may have gaps between its marks, so its centre is a mean and needn't be a level. Weight in a distant band can pull a mark far out, and the centre too.", "Densities of states are of both spins, and are converged to about 5%, except beside narrow peaks and in dips. Those at the Fermi level are averaged over about 0.1 eV, so beside a steep edge they take in its tail."], "caution": "Some of these results are doubtful; see the notes after them.", "values": {"filled_shells": {"Ag 4d": {"electrons_per_atom": 9.8, "centre_eV": -5.77, "lower_mark_eV": -7.0, "upper_mark_eV": -4.4}, "Al 3p": {"electrons_per_atom": 2.5, "centre_eV": -4.16, "lower_mark_eV": -8.2, "upper_mark_eV": -0.8}}, "states_at_the_fermi_level_per_eV_per_atom": 0.26, "mean_states_per_eV_per_atom_in_ranges_from_the_fermi_level": {"−1.5 to 0 eV": 0.26, "−0.3 to 0 eV": 0.26, "0 to 0.3 eV": 0.26, "0 to 1.5 eV": 0.31}, "shares_at_the_fermi_level_percent": {"Al 3p": 47, "Ag 4d": 12, "the rest": 41}, "states_at_the_fermi_level_per_eV_per_atom_of_its_element": {"Ag 4d": 0.054, "Al 3p": 0.28}}, "structure": {"cell": {"a": 12.03, "b": 4.013, "c": 6.527, "beta": 110.33}, "sites": [["Ag", "2a", 0, 0, 0], ["Ag", "4i", 0.1234, 0, 0.6757], ["Ag", "4i", 0.4388, 0, 0.6671], ["Al", "4i", 0.2198, 0, 0.3285], ["Al", "4i", 0.3364, 0, 0.0085]], "relaxed_in": "r²SCAN", "starting_structure": "a calculated one from the Alexandria database"}, "ground_state": {"method": "r²SCAN", "program": "our DFT code", "energy_above_hull_meV_per_atom": 31, "magnetic_order": "none"}, "notes_on_the_results": {"notes": ["Within 1.5 eV of the Fermi level the density of states, per eV and atom and averaged over about 0.1 eV, is highest (0.34) at +0.55 eV. Within 1.5 eV of the Fermi level it is lowest (0.24) at −0.45 eV.", "The rest of the states lies in shells that aren't named, such as most elements' outer s, or in no orbital, as between the atoms. At the Fermi level it is so large that the named shells are a poor description. Most metals' empty p shells aren't projected on, so their neighbours' counts and shares take in part of that weight.", "The remaining notes are on the crystal's structure and ground state.", "Another structure of this formula, one from Alexandria in space group P-1, lies 9 meV per atom below the crystal."]}, "run_times": {"this_property": ["Our DFT code, r²SCAN single point with density of states (9 atoms, 486 k-points, 3,179-point k-mesh for the density of states): 44 s on 16 vCPUs (Intel Xeon)."]}}